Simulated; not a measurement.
{"formula": "ZrCuSn", "space_group": "P6_3mc", "property": "relaxed structure and formation energy", "method": {"name": "r²SCAN", "program": "dft", "known_error": "On alloys and other crystals with few anions or none in our tests, it missed measured formation enthalpies by 0.05 eV per atom and volumes by 1.5% on average. Its competing phases and elements may have used any of our builds. Put on one zero, their energies agreed within 0.13 meV per atom in nine of ten, but about one magnetic run in fifty ended in another state."}, "notes": ["A learned potential took the relaxation's first steps, and DFT finished it. No distortion of lower symmetry was looked for, except any that an order of spins or orbitals brings, so the crystal may be unstable against one.", "The values with spin–orbit coupling rest on a further run, with no atom moved. All the others leave it out.", "The hull is built from a list of measured and predicted phases of these elements, in the same method. Most of those were relaxed by a learned potential and then loosely by DFT, which in a few left the potential's cell as it was.", "In our tests the cohesive energies of 22 transition metals missed by 0.4 eV per atom on average, and a compound carries its elements' errors in proportion.", "The states at the Fermi level are averaged over about 0.1 eV.", "The formation energy is relative to ω-Zr (lower in r²SCAN than its usual form), fcc Cu and grey Sn.", "r²SCAN puts grey tin, the reference for Sn, about 0.1 eV per atom too far below white tin, the metal (against the real difference in Mehl et al., arXiv:2010.07168). So a metal's formation energy can be about 0.1 eV too high for each Sn atom, as our fit to measured intermetallics also finds, with a wide scatter. That changes its energy above the hull only where elemental Sn is a competing phase."], "values": {"formation_energy_eV_per_atom": -0.424, "energy_above_hull_meV_per_atom": 9, "cohesive_energy_eV_per_atom": 4.71, "band_gap_eV": 0.0, "states_at_fermi_level_per_eV_per_atom": 0.39, "unenhanced_sommerfeld_coefficient_mJ_per_K2_per_mol_of_atoms": 0.92, "density_g_per_cm3": 8.06, "volume_Å3_per_atom": 18.77, "magnetic_order": "none", "formation_energy_with_spin_orbit_eV_per_atom": -0.424, "band_gap_with_spin_orbit_eV": 0.0, "states_at_fermi_level_with_spin_orbit_per_eV_per_atom": 0.38, "dimensions_of_bonding": 3, "is_polar": true, "nearest_neighbours_Å": {"Cu–Sn": 2.61, "Zr–Cu": 2.85}, "neighbours": {"Zr": "6 Cu (3 at 2.85 and 3 at 3.29 Å), 6 Sn (3 at 3.02 and 3 at 3.07 Å) and 2 Zr at 3.29 Å", "Cu": "4 Sn (3 at 2.61 and 1 at 2.82 Å) and 6 Zr (3 at 2.85 and 3 at 3.29 Å)", "Sn": "4 Cu (3 at 2.61 and 1 at 2.82 Å) and 6 Zr (3 at 3.02 and 3 at 3.07 Å)"}, "lowest_mixture_of_other_formulas": [{"formula": "Cu2ZrSn", "space_group": "P6_3/mmc", "share_of_atoms": 0.667, "formation_energy_eV_per_atom": -0.309, "structure_is_from": "Alexandria"}, {"formula": "Zr5Sn4", "space_group": "P6_3/mcm", "share_of_atoms": 0.25, "formation_energy_eV_per_atom": -0.65, "structure_is_from": "the Materials Project"}, {"formula": "ZrSn2", "space_group": "Fddd", "share_of_atoms": 0.083, "formation_energy_eV_per_atom": -0.434, "structure_is_from": "the Materials Project"}], "energy_above_that_mixture_meV_per_atom": -19}, "structure": {"cell": {"a": 4.449, "c": 6.57}, "sites": [["Zr", "2a", 0, 0, 0], ["Cu", "2b", "1/3", "2/3", 0.1871], ["Sn", "2b", "1/3", "2/3", 0.7573]], "relaxed_in": "r²SCAN", "before_relaxation": {"source": "a calculated one from the Alexandria database", "space_group": "P6_3mc", "cell": {"a": 4.486, "c": 6.582}, "sites": [["Zr", "2a", 0, 0, 0], ["Cu", "2b", "1/3", "2/3", 0.1938], ["Sn", "2b", "1/3", "2/3", 0.7578]]}}, "notes_on_the_results": {"notes": ["The crystal lies 9 meV per atom above another structure of this formula, one from the Materials Project in space group Pnma. That structure has a formation energy of −0.432 eV per atom and 18.6 Å³ per atom, and is listed with 12 atoms in its primitive cell. On its own mesh of k-points, that structure's gap is zero in r²SCAN. The Materials Project or the COD lists a sample in that space group.", "The relaxed crystal is itself among the listed phases, one built by analogy with a form of HfCuSn.", "No lower state came from starting with parallel or opposed spins."]}, "run_times": {"relaxation_and_ground_state": ["The learned potential PET-MAD, first guess at the structure, which DFT may not use (6 atoms): 11 s on 4 vCPUs (Intel Xeon).", "r²SCAN single point, 9 runs: from 9 s (6 atoms, 100 k-points, spin-polarised) to 34 s (12 atoms, 192 k-points, spin-polarised, light settings) on 4 vCPUs (Intel Xeon), summing to 2.4 min.", "r²SCAN single point, 3 runs (12 atoms, spin-polarised, light settings): from 22 s (192 k-points) to 38 s (256 k-points) on 16 vCPUs (Intel Xeon), summing to 90 s.", "r²SCAN relaxation (6 atoms, 486 k-points, 5 steps): 17 s on 4 vCPUs (Intel Xeon).", "r²SCAN single point with band energies (6 atoms, 486 k-points, bands at 174 k-points): 29 s on 4 vCPUs (Intel Xeon).", "r²SCAN single point with density of states (6 atoms, 245 k-points, 1,960-point k-mesh for the density of states): 18 s on 4 vCPUs (Intel Xeon).", "r²SCAN+SOC single point with density of states (6 atoms, 245 k-points, 1,960-point k-mesh for the density of states): 18 s on 16 vCPUs (Intel Xeon).", "Together these used 43 vCPU-minutes."]}}